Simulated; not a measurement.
{"formula": "BaYb6Si7O24", "space_group": "P2_1/m", "property": "a calculation that gave no result", "of": {"calculation": "the analysis of the band edges", "settings": {"has_empty_d": true}}, "method": {"name": "the analysis of the band edges, for the crystal as relaxed in r²SCAN", "program": "dft"}, "notes": ["The remaining notes are on the crystal's structure and ground state.", "r²SCAN binds trivalent Yb too weakly, by about 0.6 eV for each Yb atom beyond its usual error, and divalent YbCl₂ by 0.4, in our tests against measurement. It also puts Yb's filled 4f levels too high, which narrows the gap of a compound of divalent Yb or closes it.", "Beside the open 4f shell of trivalent Ce, Eu or Yb, the gap in r²SCAN usually opens at the 4f levels, and was 4 to 8 times too narrow in our tests on five oxides.", "With spin–orbit coupling a gap in r²SCAN is usually too narrow, so it needn't be nearer the real one than the gap without.", "r²SCAN can choose the wrong magnetic order, or give one to a crystal that really has none."], "caution": "The crystal's structure or ground state is in some doubt; see the notes after the results.", "structure": {"cell": {"a": 5.524, "b": 27.309, "c": 6.818, "beta": 107.06}, "sites": [["Ba", "2e", 0.2194, 0.25, 0.1024], ["Yb", "4f", 0.281, 0.0985, 0.4101], ["Yb", "4f", 0.3203, 0.5428, 0.8185], ["Yb", "4f", 0.3785, 0.6844, 0.2302], ["Si", "2e", 0.0414, 0.25, 0.5735], ["Si", "4f", 0.1775, 0.1126, 0.8871], ["Si", "4f", 0.2218, 0.5258, 0.2985], ["Si", "4f", 0.2519, 0.6675, 0.7022], ["O", "2e", 0.3349, 0.25, 0.7122], ["O", "2e", 0.8441, 0.25, 0.7092], ["O", "4f", -0.0047, 0.2023, 0.4211], ["O", "4f", 0.0057, 0.0646, 0.7964], ["O", "4f", 0.0077, 0.1596, 0.9001], ["O", "4f", 0.0839, 0.0255, 0.3244], ["O", "4f", 0.1212, 0.6154, 0.7234], ["O", "4f", 0.3484, 0.1236, 0.7316], ["O", "4f", 0.3598, 0.0958, 0.111], ["O", "4f", 0.3869, 0.6943, 0.9164], ["O", "4f", 0.3897, 0.5188, 0.1398], ["O", "4f", 0.3927, 0.5477, 0.5163], ["O", "4f", 0.4445, 0.6643, 0.5605]], "relaxed_in": "r²SCAN", "starting_structure": "a measured one from the Crystallography Open Database"}, "ground_state": {"method": "r²SCAN", "program": "dft", "energy_above_hull_meV_per_atom": 0, "magnetic_order": "ferrimagnetic", "kind_of_order_is_decided_in_this_method": false}, "notes_on_the_results": {"notes": ["The DFT code has no result, since this run didn't finish.", "The remaining notes are on the crystal's structure and ground state.", "The magnetic order is undecided, since the lowest states are too close to rank with confidence.", "The ground state's band edges weren't searched for again with spin–orbit coupling, so its gap with that may be too wide."]}, "run_times": {"this_calculation": ["r²SCAN single point with density of states, with its SCF unconverged (76 atoms, 90 k-points, 297-point k-mesh for the density of states, spin-polarised): 2.0 h on 16 vCPUs (Intel Xeon).", "r²SCAN single point with density of states, with its SCF unconverged, 2 runs (76 atoms, 168 k-points, 297-point k-mesh for the density of states, spin-polarised): 30 to 54 min each on 32 vCPUs (Intel Xeon).", "r²SCAN single point with density of states (76 atoms, 90 k-points, 297-point k-mesh for the density of states, spin-polarised): 3.3 h on 32 vCPUs (Intel Xeon).", "r²SCAN single point with density of states, out of memory (76 atoms, 168 k-points, 297-point k-mesh for the density of states, spin-polarised): 3 s on 32 vCPUs (Intel Xeon).", "Together these used 183 vCPU-hours."]}}